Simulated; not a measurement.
{"formula": "Cs5NpO5", "space_group": "C2/m", "property": "orbital make-up of the electronic states", "method": {"name": "r²SCAN+U (U = 1 eV on Np), with Löwdin's projections of the states", "program": "dft", "known_error": "We haven't tested it with a U on an f shell, and without a U another choice of orbitals often changes a share by 10 to 60% of itself, and typically moves a centre by 0.1 eV, or by 0.3 for an early metal's d and 0.7 for a metal's p."}, "notes": ["The DFT code projects the states on free atoms' orbitals, made orthogonal by Löwdin's method, and our own script averages over energy, so counts and shares are approximate.", "A shell's centre is the mean energy of the middle 80% of its filled states, over all its element's atoms, and its marks are the means around their 10% and 90% points. Its count includes its share of the bonds, so a formally empty shell has one too.", "What a shell has below the lowest energy that is counted, as in the 2s bands of N, O and F, is left out, so its count can be short.", "Energies are from the Fermi level, and states are counted down to −12 eV, or −17 for Cs 5p. A shell may have gaps between its marks, so its centre is a mean and needn't be a level. Weight in a distant band can pull a mark far out, and the centre too.", "The U lowers the filled states of the shell that it acts on and raises the empty ones, so these figures depend on its size.", "In reality the 5f states of Np are much changed by spin–orbit coupling and by correlation, which are left out, so their figures are only a rough guide.", "Densities of states are of both spins, and are converged to about 5%, except beside narrow peaks and in dips. Those at the Fermi level are averaged over about 0.1 eV, so beside a steep edge they take in its tail.", "The empty d shell of Cs isn't projected on, though those of Ca, Sr and Ba are. So the other atoms' figures take in part of that weight, and can read up to about a fifth higher than they would beside one of those three.", "The d shell of Np is wide enough to take in part of the neighbours' states, so its weight in the filled states and at the Fermi level can be too high.", "These states are calculated without spin–orbit coupling, which would split Cs 5p.", "The remaining notes are on the crystal's structure and ground state.", "The ground state's moments on neptunium are the spins alone, without the orbital moments that spin–orbit coupling brings. The real moments on neptunium, and their order, may be quite different, or they may vanish.", "r²SCAN+U can choose the wrong magnetic order, or give one to a crystal that really has none."], "caution": "Some of these results are doubtful; see the notes after them.", "values": {"filled_shells": {"Cs 5p": {"electrons_per_atom": 5.9, "centre_eV": -10.13, "lower_mark_eV": -11.2, "upper_mark_eV": -9.7}, "Np 6d": {"electrons_per_atom": 1.8, "centre_eV": -4.72, "lower_mark_eV": -8.2, "upper_mark_eV": -4.0}, "Np 5f": {"electrons_per_atom": 3.6, "centre_eV": -3.16, "lower_mark_eV": -4.1, "upper_mark_eV": -2.1}, "O 2p": {"electrons_per_atom": 4.8, "centre_eV": -3.64, "lower_mark_eV": -4.9, "upper_mark_eV": -2.4}}, "states_at_the_fermi_level_per_eV_per_atom": 0.054, "mean_states_per_eV_per_atom_in_ranges_from_the_fermi_level": {"−1.5 to 0 eV": 0.061, "−0.3 to 0 eV": 0.1, "0 to 0.3 eV": 0.096, "0 to 1.5 eV": 0.66}, "shares_at_the_fermi_level_percent": {"O 2p": 2, "Np 5f": 1, "the rest": 97}, "states_at_the_fermi_level_per_eV_per_atom_of_its_element": {"Np 6d": 0.0, "Np 5f": 0.004, "O 2p": 0.003}}, "structure": {"cell": {"a": 15.311, "b": 4.508, "c": 10.156, "beta": 101.19}, "sites": [["Cs", "2a", 0, 0, 0], ["Cs", "4i", 0.3456, 0, 0.6437], ["Cs", "4i", 0.3649, 0, 0.2512], ["Np", "2c", 0, 0, 0.5], ["O", "2d", 0, 0.5, 0.5], ["O", "4i", -0.0061, 0, 0.6984], ["O", "4i", 0.1335, 0, 0.5487]], "relaxed_in": "r²SCAN+U (U = 1 eV on Np)", "starting_structure": "a guess, made by putting other elements into another crystal's structure, and relaxing or resizing it with learned potentials"}, "ground_state": {"method": "r²SCAN+U", "program": "dft", "energy_above_hull_meV_per_atom": 10, "magnetic_order": "antiferromagnetic"}, "notes_on_the_results": {"notes": ["Within 1.5 eV of the Fermi level the density of states, per eV and atom and averaged over about 0.1 eV, is highest (1.44) at +1.20 eV. Unaveraged, it is under 0.002, as in a gap or a very light band, from about −2.12 to −0.82 eV.", "The rest of the states lies in shells that aren't named, such as most elements' outer s, or in no orbital, as between the atoms. At the Fermi level it is so large that the named shells are a poor description. Most metals' empty p shells aren't projected on, so their neighbours' counts and shares take in part of that weight.", "The remaining notes are on the crystal's structure and ground state.", "The electrons with a U may settle in several states, and this is the lowest that a search found in this cell.", "The crystal comes out as a metal with its U, which suits insulators: a U favours moments, and an order of charges or orbitals that would open a gap can be missed."]}, "run_times": {"this_property": ["r²SCAN+U single point with density of states (22 atoms, 80 k-points, 504-point k-mesh for the density of states, spin-polarised): 9.5 min on 16 vCPUs (Intel Xeon)."]}}